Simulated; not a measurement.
{"formula": "Eu2ZnVO2S2", "space_group": "P3m1", "property": "electric field gradients and quadrupole couplings", "method": {"name": "r²SCAN", "program": "dft", "known_error": "In our tests on 74 crystals, none a known magnet or with a U, 83 quadrupole couplings lay typically 10% from the measured ones, but small ones can be far off, and in four salts with nearly degenerate d orbitals Fe's Mössbauer splittings were mostly 1.6 to 3 times too large."}, "notes": ["The gradients are for atoms at rest. Vzz is the tensor's principal value of largest size. A coupling is the size of eQVzz/h, for the isotope's tabulated quadrupole moment Q (Stone, IAEA, INDC(NDS)-0833, 2021). A site's number counts its element's sites in the structure's order.", "Spin–orbit coupling is left out, which can move the gradients at and beside Eu. In our tests it moved some heavy elements' by next to nothing, and Bi's in Bi₂Se₃ by over half.", "We haven't compared a gradient at Eu with measurement, so the known error doesn't cover it.", "The gradients are those of the magnetic state, whose order, uneven filling of the orbitals or slight distortion can give a site a gradient or an asymmetry that the structure's symmetry forbids. Where it makes a site's atoms differ, the largest is given. An NQR line leaves out the hyperfine field of that order, which would split it.", "The remaining notes are on the crystal's structure and ground state.", "r²SCAN can make the volume of a compound of divalent Eu 5% too small.", "r²SCAN can give a metal moments that are too large, or that the real one lacks, and can choose the wrong order."], "caution": "The crystal's structure or ground state is in some doubt; see the notes after the results.", "structure": {"cell": {"a": 3.823, "c": 11.668}, "sites": [["Eu", "1a", 0, 0, 0], ["Eu", "1b", "1/3", "2/3", 0.5039], ["Zn", "1c", "2/3", "1/3", 0.2388], ["V", "1c", "2/3", "1/3", 0.7357], ["O", "1c", "2/3", "1/3", 0.0771], ["O", "1c", "2/3", "1/3", 0.571], ["S", "1a", 0, 0, 0.3164], ["S", "1b", "1/3", "2/3", 0.8272]], "relaxed_in": "r²SCAN", "starting_structure": "a calculated one from the Open Quantum Materials Database"}, "values": {"sites": {"Eu1": {"Vzz_1e21_V_per_m2": 15.2, "asymmetry": 0.0, "isotope": "151Eu", "quadrupole_coupling_size_MHz": 332, "highest_NQR_line_MHz": 99.7}, "Eu2": {"Vzz_1e21_V_per_m2": 17.2, "asymmetry": 0.0, "isotope": "151Eu", "quadrupole_coupling_size_MHz": 375, "highest_NQR_line_MHz": 113}, "Zn": {"Vzz_1e21_V_per_m2": -6.62, "asymmetry": 0.0, "isotope": "67Zn", "quadrupole_coupling_size_MHz": 19.5, "highest_NQR_line_MHz": 5.86}, "V": {"Vzz_1e21_V_per_m2": -5.69, "asymmetry": 0.0, "Vzz_axis": "along c (towards a neighbouring O)", "isotope": "51V", "quadrupole_coupling_size_MHz": 7.15, "highest_NQR_line_MHz": 1.53}, "O1": {"Vzz_1e21_V_per_m2": 5.19, "asymmetry": 0.0, "isotope": "17O", "quadrupole_coupling_size_MHz": 3.22, "highest_NQR_line_MHz": 0.965}, "O2": {"Vzz_1e21_V_per_m2": 0.74, "asymmetry": 0.0, "isotope": "17O", "quadrupole_coupling_size_MHz": 0.457, "highest_NQR_line_MHz": 0.137}, "S1": {"Vzz_1e21_V_per_m2": -4.15, "asymmetry": 0.0, "isotope": "33S", "quadrupole_coupling_size_MHz": 6.96, "highest_NQR_line_MHz": 3.48}, "S2": {"Vzz_1e21_V_per_m2": -1.42, "asymmetry": 0.0, "isotope": "33S", "quadrupole_coupling_size_MHz": 2.39, "highest_NQR_line_MHz": 1.19}}}, "ground_state": {"method": "r²SCAN", "program": "dft", "energy_above_hull_meV_per_atom": 222, "magnetic_order": "antiferromagnetic", "kind_of_order_is_decided_in_this_method": false}, "notes_on_the_results": {"notes": ["By Löwdin's projections, V's d orbitals hold 3.73 electrons, and dxy + dx²−y² − (dxz + dyz)/2 − dz² is +0.13, with z along the axis of Vzz. These counts move charge from anions to cations, so they compare only between sites with like neighbours, and to about 0.03 electron. A positive imbalance makes Vzz more positive, but uneven p orbitals, which aren't counted, often outweigh it.", "At Eu1, Eu2, Zn, O1, O2, S1 and S2, a coarser mesh of k-points may change the gradient by up to a quarter, or by 0.04 × 10²¹ V/m² where it is small.", "The remaining notes are on the crystal's structure and ground state.", "The magnetic order is undecided, since the lowest states are too close to rank with confidence.", "The V ions lie on a symmetry axis and, by a rough count from the net moment, may have their d level partly filled, and no run started from a Jahn–Teller distortion that alternates from ion to ion. So r²SCAN could have missed a gap that needs such a distortion, or an order of the orbitals or charges.", "r²SCAN puts europium's filled 4f states too high, which often closes a gap. In that functional the crystal's electrons nearly fill whole bands, so the real one may well be a semiconductor."]}, "run_times": {"this_property": ["r²SCAN single point with electric field gradients, 2 runs (16 atoms, spin-polarised): 56 s (441 k-points) and 1.9 min (867 k-points) on 16 vCPUs.", "r²SCAN single point (16 atoms, 441 k-points, spin-polarised): 1.8 min on 16 vCPUs (Intel Xeon).", "Together these used 73 vCPU-minutes."]}}